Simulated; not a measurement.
{"formula": "AgAlSe2", "space_group": "I-42d", "property": "thermal expansion", "method": {"name": "the quasi-harmonic approximation to first order (Grüneisen's relation), by finite displacements in r²SCAN", "program": "The DFT code for the forces and stresses, with our own scripts for the phonons and their sums", "known_error": "In our test of r²SCAN on 31 insulators without moments, mostly simple and all bonded in three dimensions, the mean coefficient near 300 K was typically 9% from the measured one, and nine in ten were within 20%, while the seven whose axes were compared, all uniaxial, were typically 1 × 10⁻⁶/K off along an axis and 4 at worst, which a crystal that expands more may exceed."}, "notes": ["The phonons are frozen waves at 3 special wavevectors, in supercells of up to 32 atoms, with the crystal pulled and pushed by up to 0.8%.", "The modes and the stiffness are kept as at 0 K, so above 300 K a real crystal's coefficient usually rises further than these do.", "The full quasi-harmonic approximation, which lets the crystal soften as it swells and here, as a simplification, takes each frequency as a straight line in the strain, tends to overshoot in insulators.", "The listed modes are at the volume of 0 K, and their Grüneisen parameters are for pressure from all sides. A single mode's is less sure than a group's, above all at a low frequency.", "Left out are defects, melting and other changes of phase, and any anharmonicity beyond the modes' shift with strain.", "A mean coefficient is over the directions, and at one temperature unless a range is named. The bulk moduli are Reuss's bound. Those at 0 and 300 K are the static lattice's at those temperatures' volumes, so they have only the softening that comes from swelling. The modes are grouped by frequency, and their Grüneisen parameters are weighted by heat capacity. Those, the thermal pressures and any compliances are at the volume of 0 K with zero-point motion, and the mean coefficient is the thermal pressure over three times the modulus there.", "Wavevectors q are in the reciprocal axes of the conventional cell.", "The remaining notes are on the crystal's structure and ground state.", "r²SCAN puts Cu's and Ag's filled d levels too high, so such a compound's gap is typically 0.6 to 1.1 eV too narrow, and can close."], "structure": {"cell": {"a": 6, "c": 10.939}, "sites": [["Ag", "4a", 0, 0, 0], ["Al", "4b", 0, 0, 0.5], ["Se", "8d", 0.2876, 0.25, 0.125]], "relaxed_in": "r²SCAN", "starting_structure": "a measured one from the Crystallography Open Database"}, "values": {"mean_linear_expansion_at_300_K_1e-6_per_K": 6.6, "expansion_by_axis_at_300_K_1e-6_per_K": {"a": 12.9, "b": 12.9, "c": -6.2}, "thermal_pressure_by_axis_at_300_K_MPa_per_K": {"a": 1.3, "b": 1.3, "c": 0.88}, "compliances_at_0_K_per_TPa": {"S11 + S12": 19.2, "S13": -14.2, "S33": 35.8}, "mean_linear_expansion_by_temperature_1e-6_per_K": {"100 K": 3.0, "200 K": 5.7, "300 K": 6.6, "400 K": 6.9, "500 K": 7.1, "700 K": 7.3, "1000 K": 7.3, "1300 K": 7.4}, "mean_linear_expansion_from_300_to_1000_K_1e-6_per_K": 7.2, "fully_quasi_harmonic_expansion_at_300_K_1e-6_per_K": 6.8, "mean_gruneisen_parameter_at_300_K": 0.73, "mean_frequency_by_third_of_the_modes_cm-1": {"lowest": 54, "middle": 141, "highest": 314}, "gruneisen_parameter_by_third_of_the_modes": {"lowest": -0.5, "middle": 1.6, "highest": 1.2}, "part_of_mean_expansion_by_third_of_the_modes_1e-6_per_K": {"lowest": -1.6, "middle": 4.8, "highest": 3.3}, "thermal_pressure_at_300_K_MPa_per_K": 1.1, "zero_point_swelling_percent_of_volume": 0.42, "volume_at_300_K_Å3_per_atom": 24.8, "density_at_300_K_g_per_cm3": 4.9, "static_bulk_modulus_GPa": 59, "bulk_modulus_at_0_K_GPa": 58, "bulk_modulus_at_300_K_GPa": 57, "heat_capacity_at_constant_pressure_at_300_K_J_per_K_mol_atoms": 23.2, "specific_heat_at_300_K_J_per_g_K": 0.317, "calculated_wavevectors": [{"at": "q = (1/4, 0, 1/4)", "percent_of_zone": 25.0, "modes_as_cm-1_and_gruneisen_parameter": [[23, -2.2], [29, -2.4], [32, -2.8], [40, -1.1], [51, 0.9], [57, 1.0], [76, 0.7], [90, 0.9], [93, 1.2], [132, 1.3], [137, 1.9], [141, 1.9], [147, 1.2], [157, 1.4], [159, 1.8], [167, 1.3], [178, 1.4], [211, 1.1], [331, 1.41], [335, 1.57], [349, 1.33], [351, 1.05], [362, 1.11], [385, 1.02]]}, {"at": "q = (1/4, 0, 3/4)", "percent_of_zone": 25.0, "modes_as_cm-1_and_gruneisen_parameter": [[30, -2.7], [35, -1.6], [40, -0.8], [48, -0.5], [53, 0.1], [53, 0.5], [85, 0.2], [94, 0.1], [112, 0.9], [132, 1.7], [133, 1.8], [137, 1.9], [139, 1.6], [152, 1.8], [157, 1.8], [159, 1.4], [186, 1.36], [201, 1.21], [332, 1.5], [333, 1.57], [355, 1.07], [359, 1.12], [371, 1.08], [381, 1.01]]}, {"at": "q = (1/2, 1/4, 1/4)", "percent_of_zone": 50.0, "modes_as_cm-1_and_gruneisen_parameter": [[33, -1.9], [35, -1.7], [39, -0.9], [47, -0.2], [52, 0.2], [58, 0.4], [84, 0.1], [92, 0.4], [114, 1.4], [124, 1.6], [134, 2.1], [137, 1.8], [142, 1.6], [152, 1.7], [158, 1.6], [164, 1.3], [188, 1.28], [204, 1.14], [332, 1.42], [335, 1.52], [352, 1.15], [359, 1.19], [362, 1.12], [379, 1.03]]}]}, "measured": ["Measured: density 5.07 g/cm³ (chalcopyrite, X-ray).", "Measured: volume 23.83 Å³/atom (diffraction)."], "ground_state": {"method": "r²SCAN", "program": "dft", "energy_above_hull_meV_per_atom": 0, "magnetic_order": "none"}, "notes_on_the_results": {"notes": ["As a check, another set that samples the zone more coarsely (3 special wavevectors, in supercells of up to 32 atoms) gives a mean coefficient of 6.3 × 10⁻⁶/K and a mean Grüneisen parameter of 0.70, both at 300 K. Along an axis the two sets' coefficients differ by up to 0.7 × 10⁻⁶/K. Both sets were chosen by the learned potentials PET-OMAD and PET-MAD, which give 7.0 and 6.2 × 10⁻⁶/K for the mean coefficient at 300 K, on structures that the potentials relaxed and DFT didn't.", "In the coarser set of wavevectors, the Grüneisen parameters of the groups of modes differ by up to 0.15, and their mean frequencies by up to 1%.", "Modes with a negative Grüneisen parameter, which stiffen as the crystal swells, take 2.4 × 10⁻⁶/K from the mean coefficient, which is 26% of what the rest adds. In the coarser set that share is 30%. They lie at 33 cm⁻¹ on average, with 66% of their kinetic energy on Ag.", "In DFT the crystal has no imaginary mode at the wavevectors that were calculated for these numbers, near the volume that zero-point motion gives it. It is stable throughout the zone in the learned potentials PET-OMAD, PET-MAD and PET-OMat, on structures that the potentials relaxed and DFT didn't.", "A separate calculation of its harmonic spectrum, by frozen waves, found no imaginary mode at its own wavevectors."]}, "run_times": {"this_property": ["The learned potential PET-OMAD, relaxation, and quasi-harmonic phonons in supercells (8-atom unit cell): 89 s on 4 vCPUs (Intel Xeon).", "The learned potential PET-MAD, relaxation, and quasi-harmonic phonons in supercells (8-atom unit cell): 2.9 min on 4 vCPUs (Intel Xeon).", "The learned potential PET-OMat, relaxation, and quasi-harmonic phonons in supercells (8-atom unit cell): 74 s on 4 vCPUs (AMD EPYC).", "r²SCAN single point, 12 runs (8 atoms, 147 k-points): 12 to 16 s each on 4 vCPUs (Intel Xeon), summing to 2.9 min.", "r²SCAN single point, 252 runs (32 atoms): from 17 s (32 k-points, 534 eV cutoff) to 98 s (36 k-points) on 16 vCPUs, summing to 3.0 h.", "Together these used 49 vCPU-hours."]}}